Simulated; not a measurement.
{"formula": "Fe5(PO4)4", "space_group": "P-1", "property": "orbital make-up of the electronic states", "method": {"name": "r²SCAN+U (U = 2.5 eV on Fe), with Löwdin's projections of the states", "program": "our DFT code", "known_error": "In our tests on eleven compounds of Cr to Ni, VASP's U, which acts on other orbitals than our DFT code's, gave the d states 1 to 9 points more of the valence edge, in one made the lowest empty state another band's, and moved the d states' centre up by up to 0.4 eV and the anion's p down by up to 0.6 in the five where those were compared, while another choice of orbitals often changes a share by 10 to 60% of itself."}, "notes": ["Our DFT code projects the states on free atoms' orbitals, made orthogonal by Löwdin's method, and our own script averages over energy, so counts and shares are approximate.", "A shell's centre is the mean energy of the middle 80% of its filled states, over all its element's atoms, and its marks are the means around their 10% and 90% points. Its count includes its share of the bonds, so a formally empty shell has one too.", "What a shell has below the lowest energy that is counted, as in the 2s bands of N, O and F, is left out, so its count can be short.", "Energies are from the valence-band top, and states are counted down to −12 eV. A shell may have gaps between its marks, so its centre is a mean and needn't be a level. Weight in a distant band can pull a mark far out, and the centre too.", "The U lowers the filled states of the shell that it acts on and raises the empty ones, so these figures depend on its size.", "The shares of the highest filled and the lowest empty state are means over any states that are degenerate with them. Those within 0.3 eV can differ, since a flatter band nearby can outweigh that state.", "The rest of the states lies in shells that aren't named, such as most elements' outer s, or in no orbital, as between the atoms. Most metals' empty p shells aren't projected on, so their neighbours' counts and shares take in part of that weight.", "The remaining notes are on the crystal's structure and ground state.", "In our tests on oxides, the gap in r²SCAN with a U missed measured ones by 0.5 eV on average, and was about as often too wide as too narrow.", "r²SCAN+U can choose the wrong magnetic order, or give one to a crystal that really has none."], "caution": "The crystal's structure or ground state is in some doubt; see the notes after the results.", "values": {"filled_shells": {"Fe 3d": {"electrons_per_atom": 5.9, "centre_eV": -4.75, "lower_mark_eV": -8.4, "upper_mark_eV": -0.9}, "P 3p": {"electrons_per_atom": 1.0, "centre_eV": -6.72, "lower_mark_eV": -8.4, "upper_mark_eV": -3.8}, "O 2p": {"electrons_per_atom": 5.1, "centre_eV": -4.58, "lower_mark_eV": -8.3, "upper_mark_eV": -2.1}}, "shares_within_0.3_eV_of_the_valence_band_top_percent": {"Fe 3d": 92, "O 2p": 6, "the rest": 1}, "shares_within_0.3_eV_of_the_conduction_band_bottom_percent": {"Fe 3d": 91, "O 2p": 8, "the rest": 1}, "shares_of_the_highest_filled_state_percent": {"Fe 3d": 90, "O 2p": 9, "the rest": 1}, "shares_of_the_lowest_empty_state_percent": {"Fe 3d": 92, "O 2p": 6, "P 3p": 1, "the rest": 1}}, "structure": {"cell": {"a": 5.126, "b": 7.943, "c": 8.26, "alpha": 111.87, "beta": 91.4, "gamma": 101.01}, "sites": [["Fe", "1a", 0, 0, 0], ["Fe", "2i", 0.1069, 0.2432, 0.7712], ["Fe", "2i", 0.3506, 0.5827, 0.3339], ["P", "2i", 0.1444, 0.2029, 0.4316], ["P", "2i", 0.3615, 0.6949, 0.9791], ["O", "2i", 0.0634, 0.0194, 0.2705], ["O", "2i", 0.0877, 0.751, 0.4564], ["O", "2i", 0.2147, 0.6626, 0.1329], ["O", "2i", 0.2349, 0.8208, 0.9198], ["O", "2i", 0.2759, 0.3556, 0.3752], ["O", "2i", 0.3328, 0.502, 0.8288], ["O", "2i", 0.3363, 0.2243, 0.9588], ["O", "2i", 0.34, 0.1806, 0.5675]], "relaxed_in": "r²SCAN+U (U = 2.5 eV on Fe)", "starting_structure": "a calculated one from the Materials Project"}, "ground_state": {"method": "r²SCAN+U", "program": "our DFT code", "energy_above_hull_meV_per_atom": 20, "magnetic_order": "antiferromagnetic"}, "notes_on_the_results": {"notes": ["The remaining notes are on the crystal's structure and ground state.", "The electrons with a U may settle in several states, and this is the lowest that a search found in this cell."]}, "run_times": {"this_property": ["Our DFT code, r²SCAN+U single point with density of states (50 atoms, 48 k-points, 384-point k-mesh for the density of states, spin-polarised): 11 min on 16 vCPUs (AMD EPYC)."]}}